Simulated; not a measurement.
{"formula": "Cs2PaOBr5", "space_group": "I4mm", "property": "effective masses", "method": {"name": "r²SCAN+rVV10 without spin–orbit coupling or phonons, as the bare bands' conductivity masses, averaged over each edge's carriers at 300 K", "program": "The DFT code and BoltzTraP2 26.3.1"}, "notes": ["A carrier's mass is the harmonic mean over directions.", "The distance to the next band is the least at one k-point, among the states within 0.1 eV of the edge.", "A density-of-states mass gives the effective density of states at 300 K, and can lie under the conductivity mass where a band isn't parabolic.", "Values are capped at 50 mₑ. A heavier mass is only rough, and the interpolation's noise can make it far too light.", "In reality an actinide's 5f bands are much changed by spin–orbit coupling and by correlation, which are left out, so the figures for any edge that is made of them are only a rough guide.", "Coordinates of k are in the reciprocal axes of the conventional cell.", "The remaining notes are on the crystal's structure and ground state.", "Few compounds of Pa have been made, so a missing competing phase is likelier than usual.", "Where empty 5f levels set the gap, that in r²SCAN+rVV10 can be far narrower than a hybrid functional's, and we haven't tested it against measurement.", "With spin–orbit coupling a gap in r²SCAN+rVV10 is usually too narrow, so it needn't be nearer the real one than the gap without."], "caution": "Some of these results are doubtful; see the notes after them.", "structure": {"cell": {"a": 7.815, "c": 10.512}, "sites": [["Cs", "4b", 0, 0.5, 0], ["Pa", "2a", 0, 0, 0.236], ["O", "2a", 0, 0, 0.062], ["Br", "2a", 0, 0, 0.5002], ["Br", "8c", 0.2547, 0.2547, 0.2512]], "relaxed_in": "r²SCAN+rVV10", "starting_structure": "a calculated one from the Alexandria database"}, "values": {"electron_mass_mₑ": "over 50", "electron_masses_by_direction_mₑ": {"in the ab plane": "over 50", "along c": "over 50"}, "electron_density_of_states_mass_mₑ": 30, "effective_density_of_conduction_states_at_300_K_per_cm3": 4e+21, "conduction_bottom_at": "Γ", "distance_to_the_next_conduction_band_eV": 0.16, "hole_mass_mₑ": 2.1, "hole_masses_by_direction_mₑ": {"in the ab plane": 2.7, "along c": 1.5}, "hole_density_of_states_mass_mₑ": 5.3, "effective_density_of_valence_states_at_300_K_per_cm3": 3.1e+20, "valence_top_at": "Γ", "distance_to_the_next_valence_band_eV": 0.0}, "ground_state": {"method": "r²SCAN+rVV10", "program": "dft", "energy_above_hull_meV_per_atom": 27, "magnetic_order": "none"}, "notes_on_the_results": {"notes": ["Electrons, whose edge lies at Γ: 570 mₑ in the ab plane and 2000 along c, with a harmonic mean of 750. Their density-of-states mass, with all bands and valleys, is 29.6 mₑ. At the edge's own wavevector, the next band lies 0.21 eV higher. Among the states within 0.1 eV of the edge, that vertical distance falls to about 0.16 eV.", "With spin–orbit coupling the conduction bottom is at a point near k = (0.33, 0.33, 0), so the electrons' masses may differ from these."], "on_the_method": {"known_error": "We have no test on bands as narrow as its electrons', whose masses depend strongly on the functional, and whose real carriers often hop as small polarons."}}, "run_times": {"this_property": ["r²SCAN+rVV10 single point with band energies, 2 runs (9 atoms, 3×3×3 k-mesh): 10 s (bands at 1 k-point) and 18 s (bands at 27 k-points) on 4 vCPUs (Intel Xeon).", "r²SCAN+rVV10 single point with band energies, 4 runs (9 atoms, 3×3×3 k-mesh): from 18 s (bands at 259 k-points) to 35 s (bands at 320 k-points) on 16 vCPUs (Intel Xeon), summing to 1.8 min.", "BoltzTraP2, band interpolation and Boltzmann transport (9 atoms, 9 bands, 409 irreducible k-points): 5 s on 4 vCPUs (AMD EPYC).", "Together these used 30 vCPU-minutes."]}}